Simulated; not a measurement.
{"formula": "RuPO4", "space_group": "Cmcm", "property": "magnetic ground state among collinear orders", "method": {"name": "r²SCAN", "program": "dft", "known_error": "On insulators without a U in our tests, it told rightly whether a magnet has a net moment or is an antiferromagnet in 124 of 135, missed measured ordered moments by 0.4 μB on average, and gave an order to 9 of 22 that really have none. Its competing phases and elements may have used one too. Put on one zero, their energies agreed within 0.13 meV per atom in nine of ten, but about one magnetic run in fifty ended in another state."}, "notes": ["The moments are spins alone, and a site's is that within a sphere whose radius is about 0.4 of its atom's shortest bond. That holds only a third to three quarters of a 4d or 5d ion's spin.", "A label such as O1 counts that element's sites, in the structure's order."], "caution": "Some of these results are doubtful; see the notes after them.", "structure": {"cell": {"a": 5.21, "b": 7.843, "c": 6.415}, "sites": [["Ru", "4a", 0, 0, 0], ["P", "4c", 0, 0.3515, 0.25], ["O", "8f", 0, 0.2519, 0.0478], ["O", "8g", 0.2462, 0.4685, 0.25]], "relaxed_in": "r²SCAN", "starting_structure": "a calculated one from the Alexandria database"}, "values": {"magnetic_order": "antiferromagnetic", "kind_of_order_is_decided_in_this_method": true, "net_moment_μB_per_formula_unit": 0.0, "site_moments_μB": {"Ru": [0.6, -0.6], "O1": [0.04, -0.04]}, "list_of_orders": [{"order": "the ground state's order (spins opposed in all of the Ru–Ru pairs at 3.21 Å and none at 4.71 Å)", "energy_meV_per_magnetic_atom": -5.9}, {"order": "spins opposed in all of the Ru–Ru pairs at 3.21 Å and half at 4.71 Å", "energy_meV_per_magnetic_atom": -5.1}, {"order": "spins opposed in all of the Ru–Ru pairs at 3.21 Å and all at 4.71 Å", "energy_meV_per_magnetic_atom": -3.7}, {"order": "spins opposed in half of the Ru–Ru pairs at 3.21 Å and none at 4.71 Å", "energy_meV_per_magnetic_atom": -3.1}, {"order": "parallel spins", "energy_meV_per_magnetic_atom": 0}]}, "ground_state": {"method": "r²SCAN", "program": "dft", "energy_above_hull_meV_per_atom": 35}, "notes_on_the_results": {"notes": ["By their coarse meshes of k-points, the list's energies can be several meV off.", "Spins are opposed in all of the Ru–Ru pairs at 3.21 Å. The spins form alternating (001) layers, 3.2 Å apart.", "This is the lowest state found from ten collinear starts. The list's distances and energies, per Ru, are from rougher runs with fewer k-points, on the structure relaxed from parallel spins. With the two compared states relaxed and with the full k-points, this state lies 6.0 meV per Ru below parallel spins. The list leaves out further states, from −1.7 up. In the list, the state at 0 is a metal.", "Without a U, the gap in r²SCAN of a compound with moments on an open d shell can be several times too narrow.", "The ground state leaves out spin–orbit coupling, which is strong on Ru, and can change or remove the moments, and with them the order and any gap."]}}